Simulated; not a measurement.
{"formula": "Sc3In2", "space_group": "R-3m", "property": "electric field gradients and quadrupole couplings", "method": {"name": "r²SCAN", "program": "dft", "known_error": "In our tests on 74 crystals, 83 quadrupole couplings of various elements lay typically 10% from the measured ones, and within 25% four times in five, though small ones can be far off."}, "notes": ["The gradients are for atoms at rest. Vzz is the tensor's principal value of largest size. A coupling is the size of eQVzz/h, for the isotope's tabulated quadrupole moment Q (Stone, IAEA, INDC(NDS)-0833, 2021). A site's number counts its element's sites in the structure's order.", "Spin–orbit coupling is left out, which can move the gradients at and beside In. In our tests it moved some heavy elements' by next to nothing, and Bi's in Bi₂Se₃ by over half."], "caution": "Some of these results are doubtful; see the notes after them.", "values": {"sites": {"Sc1": {"Vzz_1e21_V_per_m2": -3.05, "asymmetry": 0.0, "isotope": "45Sc", "quadrupole_coupling_size_MHz": 16.2, "highest_NQR_line_MHz": 3.48}, "Sc2": {"Vzz_1e21_V_per_m2": -0.1, "asymmetry": 0.0, "isotope": "45Sc", "quadrupole_coupling_size_MHz": 0.527, "highest_NQR_line_MHz": 0.113}, "In": {"Vzz_1e21_V_per_m2": 11.4, "asymmetry": 0.0, "Vzz_axis": "along c (along its bonds to In and Sc)", "isotope": "115In", "quadrupole_coupling_size_MHz": 212, "highest_NQR_line_MHz": 35.4}}}, "structure": {"cell": {"a": 4.935, "c": 16.292}, "sites": [["Sc", "3a", 0, 0, 0], ["Sc", "6c", 0, 0, 0.2075], ["In", "6c", 0, 0, 0.4087]], "relaxed_in": "r²SCAN", "starting_structure": "a calculated one from the Alexandria database"}, "ground_state": {"method": "r²SCAN", "program": "dft", "energy_above_hull_meV_per_atom": 48, "magnetic_order": "none"}, "notes_on_the_results": {"notes": ["By Löwdin's projections, In's p orbital along the axis of Vzz holds 0.77 electrons, and the two across it 0.99 each on average. These counts move charge from anions to cations, so they compare only between sites with like neighbours, and to about 0.03 electron. In our tests such counts followed large changes of a gradient, but not always those of about 10%.", "At Sc1 and Sc2, a coarser mesh of k-points may change the gradient by up to a quarter, or by 0.04 × 10²¹ V/m² where it is small.", "The remaining notes are on the crystal's structure and ground state.", "Another structure of this formula, one built by analogy with a form of Sc₃Ga₂, in space group I4/mcm, lies 19 meV per atom below the crystal."]}, "run_times": {"this_property": ["r²SCAN single point with electric field gradients (5 atoms, 4,500 k-points): 7 s on 16 vCPUs (AMD EPYC).", "r²SCAN single point with electric field gradients (5 atoms, 2,000 k-points): 19 s on 4 vCPUs (Intel Xeon).", "r²SCAN single point (5 atoms, 800 k-points): 9 s on 4 vCPUs (AMD EPYC).", "Together these used 3.7 vCPU-minutes."]}}